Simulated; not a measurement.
{"formula": "CaCo2Mn4O12", "space_group": "C2", "property": "Bader charges", "method": {"name": "r²SCAN+U+rVV10 (U = 2.3 eV on Co and 1.7 eV on Mn), with Bader's analysis of the density", "program": "our DFT code", "known_error": "In our tests on over 100 crystals, our DFT code's and VASP's mean charges of an element differed by 0.01 e in the median, and by about 0.3 e at most, in perchlorates, where our DFT code's match a calculation with all the electrons."}, "notes": ["Sites are numbered by element in the order of the structure's list, and are given only where an element's atoms differ by 0.05 e or more.", "A Bader charge is not an oxidation state: in a salt it's usually smaller, and in an alloy it also counts how the atoms share the space.", "Our own script averages the atoms' charges, and gives any maximum of the density on a bond between two like atoms of a non-metal or metalloid to those atoms.", "The remaining notes are on the crystal's structure and ground state.", "In our tests on oxides, the gap in r²SCAN with a U missed measured ones by 0.5 eV on average, and was about as often too wide as too narrow.", "r²SCAN+U+rVV10 can choose the wrong magnetic order, or give one to a crystal that really has none."], "caution": "The crystal's structure or ground state is in some doubt; see the notes after the results.", "values": {"mean_charges_e": {"Ca": 1.65, "Co": 1.49, "Mn": 1.98, "O": -1.05}, "charges_of_unlike_sites_e": {"O1": -1.14, "O2": -0.95, "O3": -0.96, "O4": -1.13, "O5": -1.14, "O6": -0.96}, "mean_basin_volumes_Å3": {"Ca": 12.9, "Co": 7.3, "Mn": 6.7, "O": 12.7}}, "structure": {"cell": {"a": 8.488, "b": 4.894, "c": 10.087, "beta": 98.64}, "sites": [["Ca", "2a", 0, -0.0064, 0], ["Co", "4c", 0.2101, 0.1558, 0.2733], ["Mn", "4c", 0.0435, 0.6535, 0.2781], ["Mn", "4c", 0.1239, 0.1556, 0.722], ["O", "4c", 0.0235, 0.3198, 0.1728], ["O", "4c", 0.0599, 0.9887, 0.3695], ["O", "4c", 0.1065, 0.4888, 0.63], ["O", "4c", 0.1382, 0.8256, 0.8278], ["O", "4c", 0.1898, 0.8208, 0.1728], ["O", "4c", 0.2268, 0.4889, 0.37]], "relaxed_in": "r²SCAN+U+rVV10 (U = 2.3 eV on Co and 1.7 eV on Mn)", "starting_structure": "a calculated one from the Alexandria database"}, "ground_state": {"method": "r²SCAN+U+rVV10", "program": "our DFT code", "energy_above_hull_meV_per_atom": 58, "magnetic_order": "ferromagnetic", "kind_of_order_is_decided_in_this_method": false}, "notes_on_the_results": {"notes": ["The remaining notes are on the crystal's structure and ground state.", "The magnetic order is undecided, since the lowest states are too close to rank with confidence."]}, "run_times": {"this_property": ["Our DFT code, r²SCAN+U+rVV10 single point with Bader charges (19 atoms, 200 k-points, spin-polarised): 62 s on 16 vCPUs (AMD EPYC)."]}}